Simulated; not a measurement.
{"formula": "Ba2V2Te2O11", "space_group": "P2_1/m", "property": "an insulator's quasiparticle gap, as photoemission measures it", "method": {"name": "G₀W₀, starting from the crystal as relaxed in r²SCAN", "program": "dft", "settings": {"start": "r²SCAN"}, "as_run": ["G₀W₀ from r²SCAN, by the DFT code, on the structure that r²SCAN relaxed in the DFT code, with the screening's full dependence on frequency and without spin–orbit coupling or phonons."], "by_quantity": ["band gap, least direct gap: G₀W₀ from r²SCAN"], "in_general": "One step of many-body perturbation theory corrects a starting functional's band edges for screened exchange and correlation. Excitons, phonons and spin–orbit coupling, which usually lower absorption edges, are left out. Started from r²SCAN it averaged 0.1 eV above 24 simple solids' measured gaps, and started from HSE06 0.3, scattering by 0.2. Those tests extrapolated the basis, where this calculation takes the DFT code's correction for it, and their errors needn't hold where compact d or f levels form a band edge. The DFT code calculates the quasiparticle levels. Our own scripts extrapolate them in k-points, apply the DFT code's correction for the incomplete basis, interpolate the corrections onto the crystal's denser bands, and for heavy atoms may estimate spin–orbit coupling from its effect in r²SCAN."}, "notes": ["G₀W₀ from r²SCAN, by the DFT code, on the structure that r²SCAN relaxed in the DFT code, with the screening's full dependence on frequency and without spin–orbit coupling or phonons."], "caution": "Some of these results are doubtful; see the notes after them.", "structure": {"cell": {"a": 7.525, "b": 7.684, "c": 9.629, "beta": 93.81}, "sites": [["Ba", "2e", 0.1313, 0.25, 0.3556], ["Ba", "2e", 0.8662, 0.25, 0.9275], ["V", "2e", 0.3887, 0.25, 0.0754], ["V", "2e", 0.6854, 0.25, 0.5131], ["Te", "4f", 0.289, 0.0359, 0.7382], ["O", "2e", 0.1959, 0.25, 0.6464], ["O", "2e", 0.3385, 0.25, 0.8896], ["O", "2e", 0.4846, 0.25, 0.4346], ["O", "2e", 0.6145, 0.25, 0.1175], ["O", "2e", 0.6787, 0.25, 0.6832], ["O", "4f", 0.082, 0.5195, 0.8195], ["O", "4f", 0.1949, 0.5676, 0.5507], ["O", "4f", 0.2957, 0.0751, 0.1422]], "relaxed_in": "r²SCAN", "starting_structure": "a measured one from the Crystallography Open Database"}, "values": {"band_gap_by_G₀W₀_from_r²SCAN_in_eV": 5.19, "least_direct_gap_by_G₀W₀_from_r²SCAN_in_eV": 5.19, "excess_of_the_least_direct_gap_over_the_band_gap_by_G₀W₀_from_r²SCAN_in_eV": 0}, "notes_on_the_results": {"notes": ["Band gap by G₀W₀: 5.19 eV, direct, at the zone-boundary point k = (0.5, 0, −0.5). Other k-points, in another valley or along a flat band, lie so near an edge in energy that whether the gap is direct is too close to tell. Taken at face value, the valence band is 0.03 eV lower at the zone-boundary point k = (0.5, 0, 0) than at the zone-boundary point k = (0.5, 0, −0.5), and the conduction band is 0.04 eV higher at the zone-boundary point k = (0.5, 0, 0) than at the zone-boundary point k = (0.5, 0, −0.5). In r²SCAN the valence-band top is at the zone-boundary point k = (0.5, 0, 0), where G₀W₀'s band is too near its own top to tell which is higher. Here k is in the reciprocal axes of the conventional cell.", "In r²SCAN, G₀W₀'s two edge states lie 3.57 eV apart. The quasiparticles' weights Z are 0.76 at the top and 0.75 at the bottom.", "Convergence: 12 k-points, with the screening and the empty bands cut off at 100 eV, give an unconverged 5.47 eV between the final edge states. Extrapolating the mesh, from 4 and 12 points, changes that by −0.01 eV. The DFT code's own correction for the incomplete basis, taken from two further runs on that finer mesh, one without it and one with it and with the program's own choice of bands and screening cutoff, changes those states' separation by −0.27 eV. An edge lies between the mesh's points, where the correction is interpolated. The numerical error is about ±0.25 eV, mostly from the basis. That error's share from the basis isn't measured for this crystal, but is taken as 40% of the correction, and at least 0.25 eV.", "The compact d levels of V converge very slowly with the basis in GW, so where they form a band edge, the gap rests on the DFT code's correction for that basis, and may be off by a few tenths of an eV. But its accuracy isn't established for V, where the error may be larger. Spin–orbit coupling changes r²SCAN's gap by under 0.02 eV."], "on_the_method": {"caveats": ["The compact d levels of V converge very slowly with the basis in GW, so where they form a band edge, the gap rests on the DFT code's correction for that basis, and may be off by a few tenths of an eV. But its accuracy isn't established for V, where the error may be larger.", "An edge lies between the mesh's points, where the correction is interpolated. The numerical error is about ±0.25 eV, mostly from the basis. That error's share from the basis isn't measured for this crystal, but is taken as 40% of the correction, and at least 0.25 eV."], "uncertainty_of_the_calculation": {"band gap": "0.25 eV"}}}, "run_times": {"this_calculation": ["G₀W₀@r²SCAN quasiparticle energies with their ground state (34 atoms, 4 k-points, 1,405 bands, 100 eV screening cutoff): 69 s on 16 vCPUs (Intel Xeon).", "G₀W₀@r²SCAN quasiparticle energies with their ground state (34 atoms, 12 k-points, 1,405 bands, 100 eV screening cutoff): 38 s on 60 vCPUs (AMD EPYC).", "G₀W₀@r²SCAN quasiparticle energies without the basis correction, with their ground state (34 atoms, 12 k-points, 1,405 bands, 100 eV screening cutoff): 3.5 min on 16 vCPUs (Intel Xeon).", "G₀W₀@r²SCAN quasiparticle energies with the basis correction, with their ground state (34 atoms, 12 k-points, 874 bands, 101 eV screening cutoff): 3.3 min on 16 vCPUs (Intel Xeon).", "r²SCAN single point with band energies (34 atoms, 3×3×3 k-mesh, bands at 3 k-points): 7 s on 16 vCPUs (AMD EPYC).", "r²SCAN+SOC single point with band energies (34 atoms, 3×3×3 k-mesh, with a search for the band edges over many further k-points): 32 s on 16 vCPUs (AMD EPYC).", "Together these used 2.9 vCPU-hours."]}}